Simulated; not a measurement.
{"formula": "PtSnS3", "space_group": "Pnma", "property": "optical response and colour of a metal", "method": {"name": "r²SCAN+rVV10", "program": "dft", "known_error": "In our tests on 21 metals, its reflectance near 633 nm missed the measured one by 4 percentage points in the median, but by 19 to 28 in copper, TiN and AuAl₂, and in an earlier test by 38 in VN."}, "notes": ["The spectrum is that of independent particles, without local fields or spin–orbit coupling. The free electrons' damping isn't calculated, but taken as 0.1 eV. The transitions between bands are smeared by 0.1 eV, and their lifetimes, which would smooth peaks and dips, are left out.", "A reflectance is a flat surface's at normal incidence, and the colour is that of its mirror reflection in daylight. They and ε are means over polarisations. The film is free-standing and has that mean ε, and the sunlight is AM1.5G. The sphere is far smaller than the wavelength, and a value for a range is a mean over photon energy. The dip is the lowest clear local minimum from 390 to 750 nm, and its place is only rough.", "Local fields would change ε most for light polarised perpendicular to its chains."], "caution": "Some of these results are doubtful; see the notes after them.", "values": {"unscreened_plasma_energy_of_free_electrons_eV": null, "polarisation_of_plasmon_and_onset": "none, as they are those of the mean ε", "lowest_plasmon_eV": null, "interband_onset_eV": null, "reflectance_percent": {"450 nm": 43, "550 nm": 43, "633 nm": 40, "650 nm": 39}, "permittivity_at_633_nm": {"ε1": 15, "ε2": 9.6}, "dip_in_reflectance": {"wavelength_nm": 700, "reflectance_percent": 38}, "interband_ε2": {"0.5 eV": 2.0, "0.75 eV": 2.4, "1 eV": 8.4, "1.25 eV": 13, "1.5 eV": 13, "2 eV": 10, "3 eV": 15, "5 eV": 7.7}, "colour_CIELAB": {"L*": 71, "a*": -2, "b*": 0, "C*": 2}, "sunlight_absorbed_by_an_opaque_piece_percent": 58, "daylight_through_a_10_nm_film_percent": 29, "width_of_hyperbolic_range_eV": 0.0, "absorption_of_a_small_sphere_in_water_um2_per_um3": {"400 to 700 nm": 9.3, "700 to 1350 nm": 3.2}, "mean_interband_ε2_from_800_to_2500_nm": 7.9}, "structure": {"cell": {"a": 8.565, "b": 3.661, "c": 13.193}, "sites": [["Pt", "4c", 0.1607, 0.25, 0.0513], ["Sn", "4c", -0.0009, 0.25, 0.6698], ["S", "4c", 0.006, 0.25, 0.8993], ["S", "4c", 0.1792, 0.25, 0.4966], ["S", "4c", 0.2936, 0.25, 0.2096]], "relaxed_in": "r²SCAN+rVV10", "starting_structure": "a calculated one from the Open Quantum Materials Database"}, "ground_state": {"method": "r²SCAN+rVV10", "program": "dft", "energy_above_hull_meV_per_atom": 101, "magnetic_order": "none"}, "notes_on_the_results": {"notes": ["In this method it is a semimetal, whose few free carriers depend on how the Fermi level is smeared. Their plasma energy comes out about 0.5 eV (0.5 along a, 0.6 along b and 0.5 along c), which is too rough to count as a value, and the plasmon gets none either.", "Up to 8 eV, the mean ε₂ of the transitions between bands has local peaks of 13 at 1.4 eV, 15 at 2.6 eV and 14 at 3.8 eV. It is already over 1 at 0.3 eV, the lowest energy that is looked at, so no onset is given.", "At 633 nm, depending on the polarisation, it reflects 40% along a, 42% along b and 38% along c, a contrast of 4 points.", "The absorption of a small sphere of it in water has no strong, clear peak between 0.5 and 5 eV, but rises to 58 μm² per μm³ by 5 eV. The sphere's plasmon needs ε₁ near −3.5 and a small ε₂.", "From 3.87 eV to 4.68 eV, ε₁ is negative for one polarisation and positive for another, and that is the widest of several such stretches. But to count as hyperbolic it has to be larger in size than ε₂ in both, and no such range is 0.05 eV wide. Within that stretch it comes nearest at 4.40 eV, where ε is 1.2 + 12i along a, −0.96 + 9.6i along b and 4.6 + 10i along c.", "The remaining notes are on the crystal's structure and ground state.", "The ground state's bands, in r²SCAN+rVV10, touch or overlap only slightly, and that functional can close a real gap."]}, "run_times": {"this_property": ["r²SCAN+rVV10 single point with independent-particle optics (20 atoms, 144 k-points, 72-point k-mesh for the optics, 238 bands, k·p interpolation between the k-points): 56 s on 16 vCPUs (AMD EPYC)."]}}